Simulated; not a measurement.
{"formula": "WMo2Te2S4", "space_group": "P3m1", "property": "optical response and colour of a metal", "method": {"name": "r²SCAN+rVV10", "program": "dft", "known_error": "In our tests on 21 metals, its reflectance near 633 nm missed the measured one by 4 percentage points in the median, but by 19 to 28 in copper, TiN and AuAl₂, and in an earlier test by 38 in VN."}, "notes": ["The spectrum is that of independent particles, without local fields or spin–orbit coupling. The free electrons' damping isn't calculated, but taken as 0.1 eV. The transitions between bands are smeared by 0.1 eV, and their lifetimes, which would smooth peaks and dips, are left out.", "A reflectance is a flat surface's at normal incidence, and the colour is that of its mirror reflection in daylight. They and ε are means over polarisations. The film is free-standing and has that mean ε, and the sunlight is AM1.5G. The sphere is far smaller than the wavelength, and a value for a range is a mean over photon energy. The dip is the lowest clear local minimum from 390 to 750 nm, and its place is only rough.", "Local fields would change ε most for light polarised perpendicular to its layers."], "caution": "Some of these results are doubtful; see the notes after them.", "structure": {"cell": {"a": 3.279, "c": 20.248}, "sites": [["W", "1a", 0, 0, 0], ["Mo", "1b", "1/3", "2/3", 0.3036], ["Mo", "1b", "1/3", "2/3", 0.6661], ["Te", "1a", 0, 0, 0.5722], ["Te", "1a", 0, 0, 0.7601], ["S", "1a", 0, 0, 0.2284], ["S", "1a", 0, 0, 0.3787], ["S", "1b", "1/3", "2/3", 0.0754], ["S", "1b", "1/3", "2/3", 0.9245]], "relaxed_in": "r²SCAN+rVV10", "starting_structure": "a calculated one from the Alexandria database"}, "values": {"unscreened_plasma_energy_of_free_electrons_eV": null, "polarisation_of_plasmon_and_onset": "none, as they are those of the mean ε", "lowest_plasmon_eV": null, "interband_onset_eV": 0.99, "reflectance_percent": {"450 nm": 44, "550 nm": 39, "633 nm": 39, "650 nm": 39}, "permittivity_at_633_nm": {"ε1": 16, "ε2": 9.0}, "dip_in_reflectance": {"wavelength_nm": 400, "reflectance_percent": 40}, "interband_ε2": {"0.5 eV": 0.02, "0.75 eV": 0.03, "1 eV": 1.2, "1.25 eV": 5.2, "1.5 eV": 5.9, "2 eV": 8.9, "3 eV": 12, "5 eV": 13}, "colour_CIELAB": {"L*": 69, "a*": 1, "b*": -5, "C*": 5}, "sunlight_absorbed_by_an_opaque_piece_percent": 61, "daylight_through_a_10_nm_film_percent": 36, "width_of_hyperbolic_range_eV": 0.0, "absorption_of_a_small_sphere_in_water_um2_per_um3": {"400 to 700 nm": 5.7, "700 to 1350 nm": 1.3}, "mean_interband_ε2_from_800_to_2500_nm": 2.5}, "ground_state": {"method": "r²SCAN+rVV10", "program": "dft", "energy_above_hull_meV_per_atom": 86, "magnetic_order": "none"}, "notes_on_the_results": {"notes": ["In this method it is a semimetal, whose few free carriers depend on how the Fermi level is smeared. Their plasma energy comes out about 0.7 eV (0.8 across c and 0.0 along c), which is too rough to count as a value, and the plasmon gets none either.", "Up to 8 eV, the mean ε₂ of the transitions between bands has local peaks of 15 at 2.7 eV, 14 at 3.9 eV and 13 at 4.8 eV. It first reaches 1 at 0.99 eV.", "At 633 nm, by axis, ε is 18 + 13i across c and 12 + 2.0i along c. Depending on the polarisation, it reflects 44% across c and 30% along c, a contrast of 13 points by the unrounded values.", "The absorption of a small sphere of it in water has no strong, clear peak between 0.5 and 5 eV, but rises to 34 μm² per μm³ by 5 eV. The sphere's plasmon needs ε₁ near −3.5 and a small ε₂.", "From 4.89 eV to 7.86 eV, ε₁ is negative for one polarisation and positive for another. But to count as hyperbolic it has to be larger in size than ε₂ in both, and no such range is 0.05 eV wide. Within that stretch it comes nearest at 5.76 eV, where ε is −2.9 + 8.9i across c and 4.0 + 11i along c.", "The remaining notes are on the crystal's structure and ground state.", "The ground state's bands, in r²SCAN+rVV10, touch or overlap only slightly, and that functional can close a real gap."]}, "run_times": {"this_property": ["r²SCAN+rVV10 single point with independent-particle optics (9 atoms, 441 k-points, 119 bands, k·p interpolation between the k-points): 86 s on 4 vCPUs (AMD EPYC)."]}}